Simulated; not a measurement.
{"material": "amorphous SiO₂/largely crystalline HfO₂ with an oxide layer of V, at 3.6×10¹⁴ cations/cm²", "family": "thinner and thicker dipole layers between amorphous silica and largely crystalline hafnia", "design": {"dopant": "V", "codopant": null, "share": 50, "cations": 4}, "added_cations_1e14_per_cm2": {"V": 3.63}, "method": "Learned potentials made this structure. NEP89 quenched the two films, and PET-MAD relaxed them, and then, with every mass set to 25 u, melted the middle of the stack at 5000 K, held it at 3200 K for 4.5 ps, cooled it to 1400 K in 9 ps and then to 100 K, and relaxed it. r²SCAN at 500 eV (PAW, Γ point, dipole correction) then relaxed it for up to 12 steps, towards 0.12 eV/Å. Atoms tagged 0 stayed where the potentials put them, and those tagged 2 moved as one body. The undoped stacks' and crystalline oxides' values were calculated beforehand in the DFT code, with the same PAW files. A threshold shift is the vacuum step of a blank, which is the same stack with a layer of HfO₂, less this stack's. The blank's layer has as many cations as this one. What HSE06 adds to the blank is taken from a blank with eight. No cell was tested for whether bonds still join the silica to the hafnia.", "check_against_measurements": "At this dose the method failed its check. With La, Al and Y, mean shifts from the blank were 0.165 V off, where predicting no shift gives 0.166, though the three came out in the measured order. From the stack with no layer, which wasn't the check's zero, they were 0.05 V off. The measured values were interpolated or scaled from other doses, and the other elements and quantities are unchecked at this one. No measured shift was compared for V.", "limits": "There is no silicon channel, gate metal or fixed charge, and the layer was put at the interface by hand. The potentials have no explicit long-range electrostatics. PET-MAD's energies favour large dipoles more than r²SCAN's do, so it probably exaggerates differences between layers. The slab's free faces can set its gap. The melt's height is fixed by an assumed volume for each oxide, which the added thickness mostly repeats.", "note": "This is one small glass. Its step scatters from glass to glass by 0.6 to 1.2 V, depending on the layer, so only the mean of many is a prediction. A state's shares are as the DFT code divides it among the atoms, and another division would give other shares.", "zero_of_the_shifts": "The blank only adds HfO₂ to HfO₂, which should shift nothing, yet its vacuum step lies 0.21 ± 0.05 V from that of the stack with no layer, for an unknown cause. So the zero of these shifts is unsure by about that much, and those from the blank were mostly more negative than the measured ones. This layer's mean shift is negative from the blank and positive from the stack with no layer, so the calculation doesn't show which way it moves a threshold.", "threshold_shift_of_all_cells_V": {"mean": -0.183, "standard_error": 0.064, "cells": 127, "mean_from_the_stack_with_no_layer": 0.032}, "r2SCAN": {"vacuum_step_hafnia_less_silica_eV": -2.288, "slab_gap_eV": 0.795, "highest_filled_state_shares": {"O": 0.92, "Si": 0.08, "Hf": 0.0, "V": 0.0}, "lowest_empty_state_shares": {"O": 0.27, "Si": 0.0, "Hf": 0.04, "V": 0.69}, "threshold_shift_V": 0.616, "largest_force_left_eV_per_angstrom": 0.082, "dopants": {"V": {"effective_coordination_number": 3.83, "oxygen_bond_angstrom": 1.741, "share_of_its_oxygens_on_Si": 0.0, "share_of_its_oxygens_on_Hf": 0.75}}, "Si_O_Si_bridges": 45, "oxygens_on_one_Si": 5, "O_O_bonds": 0}, "structure_from_the_learned_potentials": {"cell_angstrom": [10.5, 10.5, 28.0], "elements": "O Si O O O O O O O O O O O Si Si Si O O Si Si O O O O Si Si O Si Si O Si O Si O O O O Si O Si Si O O O Si O O O O O Si O O O O O O O Si O Si O Si O O Si Si Si Si O O O Hf O O Hf Hf O O O O O O O O O O O O Hf O O O Hf O Hf O O O O O O Hf O Hf O O Hf Hf Hf O O Hf O O O Hf Hf O O O O Hf O Hf Hf O Hf O Hf O Hf O O Hf Hf O O O Hf O O O Hf V O O O V O O V V O O O O O", "tags": "01100111000100001100110111110001100100111000001010010110000111100011001111121122222111212221111211212221112211212222112211212122112221122211121211111111111111", "positions_angstrom": [[9.02, 7.674, 5.89], [7.772, 7.869, 12.007], [2.737, 8.411, 12.105], [6.569, 7.898, 8.5], [5.704, 0.952, 7.542], [2.245, 6.454, 13.847], [6.658, 6.721, 12.234], [2.498, 1.778, 9.529], [7.184, 9.766, 5.953], [5.627, 4.313, 5.324], [6.888, 3.154, 7.209], [1.274, 3.158, 11.397], [9.786, 10.264, 5.85], [10.114, 6.482, 6.229], [3.222, 9.884, 6.171], [6.782, 3.162, 5.581], [8.975, 7.326, 12.958], [10.215, 5.772, 14.821], [4.653, 4.762, 6.59], [9.652, 3.538, 5.865], [5.479, 6.001, 10.053], [0.272, 7.967, 9.942], [3.261, 10.345, 7.723], [5.766, 2.704, 9.588], [5.582, 5.701, 11.628], [1.222, 6.912, 9.431], [2.284, 9.74, 9.915], [9.354, 5.8, 13.458], [9.175, 4.836, 8.487], [6.327, 1.685, 5.09], [5.993, 0.391, 6.018], [6.988, 10.169, 9.86], [3.047, 9.798, 11.348], [0.166, 2.249, 5.724], [3.303, 5.57, 6.166], [10.18, 5.057, 12.28], [5.41, 5.811, 7.556], [2.508, 6.942, 6.583], [4.676, 9.907, 11.191], [5.505, 2.746, 11.192], [7.698, 8.858, 9.195], [2.224, 7.022, 8.175], [3.272, 8.268, 6.09], [9.987, 6.098, 7.821], [8.67, 9.215, 6.381], [1.891, 0.118, 5.549], [8.217, 7.95, 10.444], [4.352, 3.371, 7.427], [6.244, 1.408, 11.773], [10.084, 5.055, 5.418], [0.534, 0.724, 6.253], [9.815, 4.278, 9.852], [1.067, 7.062, 5.871], [2.454, 0.712, 11.974], [6.042, 4.142, 11.821], [8.748, 9.251, 8.003], [8.274, 3.358, 5.009], [9.363, 3.619, 7.448], [5.638, 2.512, 8.015], [3.917, 2.797, 11.485], [6.242, 10.334, 11.314], [4.144, 6.064, 12.23], [0.458, 4.505, 10.989], [4.597, 10.316, 5.45], [0.81, 0.624, 7.882], [6.348, 6.304, 8.756], [2.499, 2.122, 11.129], [3.392, 7.246, 13.06], [2.168, 0.381, 8.772], [7.698, 5.417, 8.751], [7.1, 9.34, 12.305], [1.503, 5.54, 10.252], [7.524, 5.228, 15.87], [3.497, 6.14, 19.135], [4.505, 1.055, 18.673], [2.012, 0.878, 22.558], [2.807, 7.71, 18.042], [6.44, 1.566, 16.557], [3.761, 7.277, 22.99], [3.761, 10.084, 22.931], [7.26, 10.086, 22.938], [7.263, 2.027, 22.989], [3.762, 4.835, 22.936], [6.588, 9.49, 17.033], [7.249, 3.586, 19.329], [0.194, 4.04, 19.257], [9.002, 4.881, 20.982], [7.387, 6.228, 19.212], [9.01, 7.603, 21.175], [9.011, 0.881, 22.561], [5.51, 10.129, 20.977], [5.448, 7.545, 18.102], [8.007, 5.0, 13.987], [5.48, 9.773, 18.77], [9.233, 1.009, 16.97], [2.012, 6.129, 22.563], [8.683, 9.601, 15.504], [7.248, 8.945, 19.461], [9.001, 10.13, 20.976], [8.798, 6.133, 17.217], [7.26, 4.837, 22.944], [5.511, 4.881, 20.981], [5.513, 0.88, 22.562], [3.473, 7.005, 16.296], [5.422, 5.55, 18.946], [3.687, 9.047, 19.446], [3.761, 2.025, 22.988], [0.262, 3.466, 21.463], [5.88, 2.497, 18.168], [2.121, 4.556, 18.647], [2.009, 4.877, 20.98], [8.192, 1.669, 14.704], [3.764, 8.715, 21.46], [2.012, 2.35, 21.171], [5.512, 7.602, 21.177], [2.009, 10.126, 20.975], [1.466, 6.225, 15.616], [8.838, 4.749, 18.783], [0.259, 10.085, 22.928], [0.262, 7.277, 22.988], [3.247, 2.169, 15.546], [10.14, 0.866, 19.184], [0.262, 8.714, 21.458], [1.316, 9.156, 18.346], [7.262, 3.47, 21.465], [7.586, 7.728, 17.784], [7.263, 7.279, 22.991], [3.762, 3.466, 21.462], [6.014, 4.522, 17.196], [0.042, 9.611, 16.632], [0.263, 2.026, 22.987], [9.01, 6.131, 22.566], [5.514, 2.353, 21.176], [1.34, 6.288, 17.857], [5.022, 8.305, 15.842], [5.513, 6.13, 22.566], [9.012, 2.354, 21.174], [0.26, 4.835, 22.934], [1.947, 4.278, 16.542], [2.546, 0.285, 18.369], [7.236, 0.948, 18.981], [2.012, 7.6, 21.173], [0.913, 8.126, 15.838], [7.261, 8.72, 21.462], [8.747, 0.064, 19.12], [6.729, 7.058, 15.912], [6.083, 10.032, 14.705], [3.839, 9.539, 17.109], [9.215, 2.276, 15.899], [8.644, 3.686, 16.853], [4.453, 8.004, 14.013], [7.274, 0.158, 15.616], [1.908, 2.46, 16.324], [9.204, 9.084, 18.117], [1.479, 0.545, 16.63], [0.318, 2.495, 15.316], [2.147, 2.355, 18.143], [4.196, 3.748, 19.09]]}, "structure_after_r2SCAN": {"cell_angstrom": [10.5, 10.5, 28.0], "elements": "O Si O O O O O O O O O O O Si Si Si O O Si Si O O O O Si Si O Si Si O Si O Si O O O O Si O Si Si O O O Si O O O O O Si O O O O O O O Si O Si O Si O O Si Si Si Si O O O Hf O O Hf Hf O O O O O O O O O O O O Hf O O O Hf O Hf O O O O O O Hf O Hf O O Hf Hf Hf O O Hf O O O Hf Hf O O O O Hf O Hf Hf O Hf O Hf O Hf O O Hf Hf O O O Hf O O O Hf V O O O V O O V V O O O O O", "tags": "01100111000100001100110111110001100100111000001010010110000111100011001111121122222111212221111211212221112211212222112211212122112221122211121211111111111111", "positions_angstrom": [[9.02, 7.674, 5.89], [7.824, 7.984, 11.983], [2.855, 8.572, 12.203], [6.569, 7.898, 8.5], [5.704, 0.952, 7.542], [2.485, 6.784, 14.055], [6.812, 6.746, 12.222], [2.486, 1.799, 9.515], [7.184, 9.766, 5.953], [5.627, 4.313, 5.324], [6.888, 3.154, 7.209], [1.285, 3.244, 11.395], [9.786, 10.264, 5.85], [10.114, 6.482, 6.229], [3.222, 9.884, 6.171], [6.782, 3.162, 5.581], [9.074, 7.558, 12.931], [10.372, 6.25, 14.844], [4.653, 4.762, 6.59], [9.652, 3.538, 5.865], [5.492, 6.052, 10.082], [0.29, 8.06, 9.893], [3.261, 10.345, 7.723], [5.797, 2.76, 9.581], [5.66, 5.785, 11.657], [1.214, 6.967, 9.419], [2.289, 9.776, 9.947], [9.502, 6.077, 13.493], [9.175, 4.836, 8.487], [6.327, 1.685, 5.09], [5.993, 0.391, 6.018], [6.997, 10.221, 9.825], [3.085, 9.912, 11.351], [0.166, 2.249, 5.724], [3.303, 5.57, 6.166], [10.252, 5.196, 12.352], [5.41, 5.811, 7.556], [2.508, 6.942, 6.583], [4.696, 10.031, 11.117], [5.522, 2.826, 11.179], [7.684, 8.888, 9.174], [2.224, 7.022, 8.175], [3.272, 8.268, 6.09], [9.987, 6.098, 7.821], [8.67, 9.215, 6.381], [1.891, 0.118, 5.549], [8.247, 8.028, 10.427], [4.352, 3.371, 7.427], [6.265, 1.489, 11.757], [10.084, 5.055, 5.418], [0.534, 0.724, 6.253], [9.813, 4.361, 9.894], [1.067, 7.062, 5.871], [2.485, 0.816, 11.972], [6.057, 4.21, 11.846], [8.748, 9.251, 8.003], [8.274, 3.358, 5.009], [9.363, 3.619, 7.448], [5.638, 2.512, 8.015], [3.926, 2.893, 11.428], [6.263, 10.424, 11.274], [4.3, 6.258, 12.368], [0.463, 4.6, 11.022], [4.597, 10.316, 5.45], [0.81, 0.624, 7.882], [6.348, 6.304, 8.756], [2.506, 2.206, 11.098], [3.613, 7.497, 13.172], [2.168, 0.381, 8.772], [7.698, 5.417, 8.751], [7.082, 9.419, 12.287], [1.507, 5.632, 10.293], [7.703, 5.857, 15.966], [3.674, 6.816, 19.22], [4.708, 1.74, 18.695], [2.176, 1.594, 22.64], [2.98, 8.384, 18.143], [6.591, 2.215, 16.6], [3.925, 7.992, 23.072], [3.925, 10.799, 23.012], [7.424, 10.801, 23.02], [7.426, 2.743, 23.07], [3.925, 5.55, 23.017], [6.749, 10.15, 17.091], [7.402, 4.297, 19.415], [0.363, 4.718, 19.356], [9.165, 5.596, 21.064], [7.554, 6.916, 19.273], [9.174, 8.318, 21.256], [9.174, 1.596, 22.642], [5.674, 10.844, 21.058], [5.614, 8.213, 18.144], [8.176, 5.327, 14.148], [5.65, 10.444, 18.831], [9.488, 1.716, 16.998], [2.175, 6.844, 22.644], [8.792, 10.28, 15.577], [7.422, 9.63, 19.53], [9.164, 10.845, 21.058], [8.998, 6.808, 17.294], [7.423, 5.552, 23.026], [5.674, 5.596, 21.063], [5.676, 1.595, 22.644], [3.57, 7.708, 16.384], [5.594, 6.225, 19.024], [3.858, 9.745, 19.516], [3.925, 2.74, 23.07], [0.426, 4.181, 21.544], [6.075, 3.18, 18.212], [2.281, 5.225, 18.726], [2.173, 5.592, 21.062], [8.325, 2.282, 14.769], [3.927, 9.43, 21.541], [2.176, 3.066, 21.252], [5.675, 8.317, 21.259], [2.172, 10.841, 21.057], [1.54, 6.861, 15.728], [9.014, 5.433, 18.863], [0.423, 10.8, 23.01], [0.426, 7.992, 23.07], [3.355, 2.981, 15.487], [10.298, 1.577, 19.259], [0.426, 9.429, 21.54], [1.5, 9.881, 18.33], [7.425, 4.186, 21.547], [7.768, 8.405, 17.838], [7.427, 7.994, 23.072], [3.926, 4.181, 21.544], [6.177, 5.19, 17.266], [0.214, 10.303, 16.648], [0.427, 2.741, 23.069], [9.174, 6.846, 22.647], [5.678, 3.068, 21.258], [1.487, 6.988, 17.989], [5.186, 8.896, 15.862], [5.676, 6.845, 22.648], [9.175, 3.069, 21.256], [0.424, 5.55, 23.015], [2.036, 4.973, 16.659], [2.766, 0.982, 18.288], [7.437, 1.647, 19.026], [2.175, 8.315, 21.254], [0.939, 8.768, 15.82], [7.425, 9.435, 21.544], [8.929, 0.745, 19.192], [6.916, 7.702, 15.984], [6.172, 10.615, 14.746], [4.035, 10.205, 17.15], [9.348, 2.962, 15.926], [8.775, 4.327, 16.983], [4.696, 8.322, 14.056], [7.366, 0.786, 15.649], [2.028, 3.167, 16.313], [9.384, 9.79, 18.164], [1.675, 1.236, 16.57], [0.445, 3.228, 15.327], [2.324, 3.024, 18.137], [4.37, 4.431, 19.169]]}, "run_times": ["melt and quench of 2 cells with the learned potential PET-MAD, 64 runs (158 atoms): 4,164 to 5,514 s each on 4 vCPUs (AMD EPYC).", "r²SCAN relaxation, 128 runs (158 atoms): 107 to 878 s each on 16 vCPUs (AMD EPYC, Intel Xeon).", "HSE06 single point, 4 runs (158 atoms): 490 to 1,251 s each on 16 vCPUs (AMD EPYC, Intel Xeon)."]}